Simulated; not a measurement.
{"formula": "BaPtAs", "space_group": "P2_13", "property": "electron–phonon coupling and superconductivity", "method": {"name": "An attempt at harmonic phonons and their coupling to the electrons by linear response in PBEsol, with spin–orbit coupling, and then at the isotropic Eliashberg equations, with an assumed μ* of 0.13, the conventional value (arXiv:cond-mat/9604124), which we take at the phonons' root mean square energy", "program": "dft"}, "notes": ["The second relaxation and the linear response have no dispersion forces.", "The second relaxation has no spin–orbit coupling.", "It's in PBEsol since we don't run r²SCAN's linear response with spin–orbit coupling."], "caution": "Some of these results are doubtful; see the notes after them.", "values": {"electron_phonon_coupling_lambda": null, "superconducting_temperature_K": null}, "structure": {"cell": {"a": 6.728}, "sites": [["Ba", "4a", 0.1132, 0.1132, 0.1132], ["Pt", "4a", 0.4034, 0.4034, 0.4034], ["As", "4a", 0.8287, 0.8287, 0.8287]], "relaxed_in": "r²SCAN+rVV10", "starting_structure": "a calculated one from the Materials Project"}, "ground_state": {"method": "r²SCAN+rVV10", "program": "dft", "energy_above_hull_meV_per_atom": 0, "magnetic_order": "none"}, "notes_on_the_results": {"notes": ["No value is given. It is a semimetal or a poor metal, with a plasma energy of 1.3 eV in PBEsol, whose few carriers depend too much on the functional and the mesh.", "The run's numbers follow all the same. They may be far off.", "The DFT code relaxed the crystal again in PBEsol, where its volume is 1.3% smaller. Linear response gave its harmonic phonons and their coupling to the electrons, with spin–orbit coupling, on a mesh that stands for a supercell 12 Å wide. The electrons' smearing of 0.4 eV, with which the phonons were calculated, can hide a weak charge-density wave. For the sums over the Fermi surface, the phonons and their coupling were interpolated onto a much denser mesh.", "Coupling: λ = 0.30, with 0.28 states per eV per atom at PBEsol's Fermi level. The phonons that couple have a logarithmic mean of 10.5 meV and a root mean square of 13.4 meV, so λ⟨ω²⟩ = 53 meV². That product goes inversely as the mass of the atoms that move, so it weighs light atoms most, and compares the strength of scattering only between crystals of like masses. The highest phonon is 29.7 meV.", "Phonons under 10.3 meV give half of λ. By wavevector, the 44% of the zone that couples most strongly gives half. The three lowest of the 36 branches give 12%. By the atoms that move, Ba gives 0.10, Pt gives 0.11 and As gives 0.09.", "Transition: the isotropic Eliashberg equations give none down to 0.1 K with an assumed repulsion of μ* = 0.13, or even 0.10.", "The coupling makes the electrons 1 + λ = 1.30 times as heavy, and with that their heat capacity over the temperature is γ = 2.57 mJ/(mol K²) per formula unit. The bands alone give a plasma energy of E = 1.3 eV and a Fermi speed of v = 0.25 × 10⁶ m/s, in the mean over directions. With no isotropic transition, no gap, penetration depth or coherence length is given.", "With an eighth of the points on the mesh for the Fermi surface, λ comes out 1% lower. The density of states on the mesh for the Fermi surface is 5% below the converged one, so λ is probably about as much too low. The figure that is given for the states at the Fermi level is the converged one, and not the mesh's. The phonons' own mesh wasn't refined. At q = (0.5, 0, 0) and q = (0.5, 0.5, 0.5) in the reciprocal axes of the cell that is given, where a distortion would double the primitive cell, the phonons are merely interpolated, so an instability there could be missed.", "The remaining notes are on the crystal's structure and ground state.", "Only estimates put some other structures of this formula higher, so one may still be lower. They rest partly on a stored DFT result in the DFT code's r²SCAN, shifted by a fit to the scale of the DFT code's r²SCAN+rVV10, and partly on a structure that a learned potential relaxed, and DFT didn't."], "on_the_method": {"known_error": "In our tests on 11 heavy superconductors it gave 0.4 to 3.4 times the measured transition temperatures, and typically 0.8 times. Those runs had passed the checks that this one failed."}}, "run_times": {"this_property": ["PBEsol single point, 2 runs (12 atoms): 9 s (32 k-points) and 31 s (432 k-points) on 4 vCPUs (Intel Xeon).", "PBEsol relaxation (12 atoms, 128 k-points, 4 steps): 36 s on 4 vCPUs (Intel Xeon).", "PBEsol+SOC DFPT electron–phonon coupling with its ground state, Boltzmann resistivity and Eliashberg equations (12 atoms, 108 k-points, 4-point q-mesh, 2,048-point fine k- and q-mesh): 2.7 h on 60 vCPUs (Intel Xeon).", "Together these used 162 vCPU-hours."]}}